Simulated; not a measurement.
{"formula": "Na3LiTi2Si4O14·2H2O", "space_group": "C2/c", "property": "orbital make-up of the electronic states", "method": {"name": "r²SCAN, with Löwdin's projections of the states", "program": "our DFT code", "known_error": "In our tests on 61 crystals, our DFT code and VASP agreed within 0.05 eV on a centre and 1 point on a share nine times in ten, but another choice of orbitals often changes a share by 10 to 60% of itself, and typically moves a centre by 0.1 eV, or by 0.3 for an early metal's d and 0.7 for a metal's p."}, "notes": ["Our DFT code projects the states on free atoms' orbitals, made orthogonal by Löwdin's method, and our own script averages over energy, so counts and shares are approximate.", "A shell's centre is the mean energy of the middle 80% of its filled states, over all its element's atoms, and its marks are the means around their 10% and 90% points. Its count includes its share of the bonds, so a formally empty shell has one too.", "What a shell has below the lowest energy that is counted, as in the 2s bands of N, O and F, is left out, so its count can be short.", "Energies are from the valence-band top, and states are counted down to −12 eV. A shell may have gaps between its marks, so its centre is a mean and needn't be a level. Weight in a distant band can pull a mark far out, and the centre too.", "The shares of the highest filled and the lowest empty state are means over any states that are degenerate with them. Those within 0.3 eV can differ, since a flatter band nearby can outweigh that state.", "The rest of the states lies in shells that aren't named, such as most elements' outer s, or in no orbital, as between the atoms. Most metals' empty p shells aren't projected on, so their neighbours' counts and shares take in part of that weight.", "The remaining notes are on the crystal's structure and ground state.", "In a wide-gap oxide of Ti, V, Nb, Ta, Mo or W, the gap in r²SCAN is typically 0 to 15% below the measured edge of absorption, by our tests."], "structure": {"cell": {"a": 28.466, "b": 8.567, "c": 5.206, "beta": 90.83}, "sites": [["Na", "4e", 0, 0.1453, 0.25], ["Na", "8f", 0.1653, 0.3117, 0.6154], ["Li", "4e", 0, 0.5104, 0.25], ["Ti", "8f", 0.1645, 0.0944, 0.1253], ["H", "8f", 0.0445, 0.1796, 0.7568], ["H", "8f", 0.0775, 0.0916, 0.5708], ["Si", "8f", 0.092, 0.4012, 0.0403], ["Si", "8f", 0.2363, 0.4072, 0.2083], ["O", "8f", 0.0371, 0.3724, 0.0181], ["O", "8f", 0.0447, 0.1023, 0.6206], ["O", "8f", 0.1099, 0.471, 0.3214], ["O", "8f", 0.1248, 0.249, 0.9892], ["O", "8f", 0.1357, 0.0713, 0.4333], ["O", "8f", 0.207, 0.0847, 0.7895], ["O", "8f", 0.2133, 0.2384, 0.2446], ["O", "8f", 0.2152, 0.4864, 0.9439]], "relaxed_in": "r²SCAN", "starting_structure": "a measured one from the Crystallography Open Database"}, "values": {"filled_shells": {"Ti 3d": {"electrons_per_atom": 1.9, "centre_eV": -2.82, "lower_mark_eV": -4.8, "upper_mark_eV": -1.1}, "H 1s": {"electrons_per_atom": 0.4, "centre_eV": -6.09, "lower_mark_eV": -6.8, "upper_mark_eV": -3.3}, "Si 3p": {"electrons_per_atom": 0.9, "centre_eV": -4.15, "lower_mark_eV": -6.6, "upper_mark_eV": -1.4}, "O 2p": {"electrons_per_atom": 5.1, "centre_eV": -2.3, "lower_mark_eV": -5.6, "upper_mark_eV": -0.4}}, "shares_within_0.3_eV_of_the_valence_band_top_percent": {"O 2p": 96, "Si 3p": 1, "Ti 3d": 1, "the rest": 2}, "shares_within_0.3_eV_of_the_conduction_band_bottom_percent": {"Ti 3d": 85, "O 2p": 11, "Si 3p": 1, "the rest": 2}, "shares_of_the_highest_filled_state_percent": {"O 2p": 96, "Si 3p": 1, "Ti 3d": 1, "the rest": 2}, "shares_of_the_lowest_empty_state_percent": {"Ti 3d": 86, "O 2p": 10, "Si 3p": 2, "the rest": 2}}, "ground_state": {"method": "r²SCAN", "program": "our DFT code", "energy_above_hull_meV_per_atom": 0, "magnetic_order": "none"}, "run_times": {"this_property": ["Our DFT code, r²SCAN single point with density of states (60 atoms, 45 k-points, 539-point k-mesh for the density of states): 2.9 min on 16 vCPUs (AMD EPYC)."]}}